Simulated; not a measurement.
{"formula": "Pd2Cu2Ag3", "space_group": "Cmmm", "property": "plasma frequency and Fermi velocity", "method": {"name": "r²SCAN", "program": "The DFT code and BoltzTraP2 26.3.1", "known_error": "In our tests on 28 metals, its plasma frequencies missed the measured ones by 13% in the median and were mostly too high, most of all in the magnets Fe and FeSn, at 1.7 and 2.6 times the measured."}, "notes": ["BoltzTraP2 interpolated the bands from 858 irreducible k-points. The sums over the Fermi surface are at 300 K, without spin–orbit coupling. The plasma frequency is Drude's, unscreened. All electrons are taken to have one mean free path λ, which isn't calculated. Correlations that make electrons heavier are left out."], "values": {"plasma_frequency_eV": 6.27, "rms_fermi_velocity_1e5_m_per_s": 8.68, "resistivity_times_mean_free_path_1e-16_ohm_m2": 11.3, "lowest_plasma_frequency_eV": 5.73, "highest_plasma_frequency_eV": 6.96, "resistivity_times_mean_free_path_along_best_axis_1e-16_ohm_m2": 8.26, "resistivity_times_mean_free_path_along_worst_axis_1e-16_ohm_m2": 14.5}, "structure": {"cell": {"a": 4.075, "b": 18.539, "c": 2.777}, "sites": [["Pd", "4i", 0, 0.1599, 0], ["Cu", "4j", 0, 0.2837, 0.5], ["Ag", "2a", 0, 0, 0], ["Ag", "4j", 0, 0.4219, 0.5]], "relaxed_in": "r²SCAN", "starting_structure": "a calculated one from the Alexandria database"}, "ground_state": {"method": "r²SCAN", "program": "dft", "energy_above_hull_meV_per_atom": 52, "magnetic_order": "none"}, "notes_on_the_results": {"notes": ["The plasma frequency is 6.96 eV along c, 6.07 along b and 5.73 along a, with a root mean square of 6.27. On their own k-mesh, these sums have 0.30 states per eV and atom at the Fermi level.", "The resistivity times λ is 8.26 × 10⁻¹⁶ Ω m² along c, 13.0 along b and 14.5 along a, with a harmonic mean of 11.3."]}, "run_times": {"this_property": ["r²SCAN single point with band energies (7 atoms, 480 k-points, bands at 146 k-points): 24 s on 4 vCPUs (AMD EPYC).", "r²SCAN single point with band energies, 4 runs (7 atoms, 480 k-points): from 9 s (bands at 340 k-points) to 12 s (bands at 320 k-points) on 16 vCPUs (AMD EPYC), summing to 44 s.", "BoltzTraP2, band interpolation and Boltzmann transport, 3 runs (7 atoms): from 14 s (9 bands, 340 irreducible k-points) to 15 s (9 bands, 858 irreducible k-points) on 4 vCPUs (AMD EPYC), summing to 44 s.", "Together these used 16 vCPU-minutes."]}}